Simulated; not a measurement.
{"formula": "NiMn0.25Cu0.75F6", "space_group": "R-3", "property": "random alloy", "of": {"alloy": "NiMn1-xCuxF6", "x": 0.75}, "method": {"name": "r²SCAN+U (U = 2.4 eV on Ni and 1.7 eV on Mn) on a special quasirandom cell of 128 atoms, at 0 K and without the entropy of mixing", "program": "The DFT code, and icet 4.0 for the arrangement", "known_error": "We have no test on such alloys, and in our tests on eight alloys of two metals, the mixing energy missed the measured or fitted one by 17 meV per atom on average, and by 48 in Cu–Au."}, "notes": ["In our tests two codes' mixing energies differed by up to 1.3 meV per atom, which here would be 0.06 eV in the interaction parameter.", "r²SCAN+U can choose the wrong magnetic order for an end member, or give one to a crystal that really has none.", "The cell holds only 4 Mn atoms, so it is a rough stand-in for a random alloy.", "The distances are means over each shared site's 6 nearest atoms.", "The formation energy is relative to Ni's fitted energy, fcc Cu, Mn's fitted energy and F₂'s fitted energy."], "caution": "Some of these results are doubtful; see the notes after them.", "structure": {"cell": {"a": 4.895, "c": 13.07}, "sites": [["Ni", "3a", 0, 0, 0], [{"Mn": 0.25, "Cu": 0.75}, "3b", 0, 0, 0.5], ["F", "18f", 0.0052, 0.3752, 0.2491]], "relaxed_in": "r²SCAN+U", "starting_structure": "one between the relaxed NiMnF6 and CuNiF6, both begun in the structure of NiMnF6, which is a calculated one from the Materials Cloud three-dimensional crystals database, as copied in the data set Massive Atomic Diversity"}, "values": {"mixing_energy_meV_per_atom": 10.3, "interaction_parameter_eV_per_shared_site": 0.44, "formation_energy_eV_per_atom": -1.912, "net_spin_moment_μB_per_atom": 0.25, "mean_sizes_of_spin_moments_in_atomic_spheres_μB": {"Ni": 2.03, "Cu": 1.16, "Mn": 2.54}, "density_g_per_cm3": 4.3, "volume_Å3_per_atom": 11.3, "volume_above_vegards_law_percent": 0.1, "mean_nearest_neighbour_distances_Å": {"Mn–F": 1.82, "Cu–F": 1.88}}, "ground_state": {"method": "r²SCAN+U", "program": "dft", "energy_above_hull_meV_per_atom": 26}, "notes_on_the_results": {"notes": ["Those differ slightly, which adds to the error of any difference between the runs, and can by itself fail a check.", "The cell has no gap in r²SCAN+U, so HSE06 wasn't run.", "Among measured and predicted phases the hull is of CuF3 (R-3c), NiF3 (R-3) and NiMnF6 (R-3), and lies 16 meV per atom below the end members in this structure, from which the mixing energy is taken.", "The mixing energy takes the end members on the cell's own k-points, and would be 10.3 meV per atom with them on their usual meshes. In our tests on small cells of metals, the k-points left errors of up to 4 meV per atom in the mixing energy.", "The cell's spins were started in the ferrimagnetic order that was found for CuNiF6, but any on Mn as they lie in NiMnF6, with its ions' orbitals filled as in the end members. No other start was tried, so a lower state may exist, and a real alloy's spins may be disordered. The mixing energy is taken from each end member's own lowest state, which for NiMnF6 is ferromagnetic.", "Of its spins, 12 of the 12 on Cu ended against the net moment, and none had turned over.", "The cell comes out as a metal with its U, which suits insulators: a U favours moments, and an order of charges or orbitals that would open a gap can be missed.", "The structure is the supercell's average, in NiMnF6's symmetry, and the atoms lie up to 0.10 Å from its sites. A learned potential took the relaxation's first steps, and DFT finished it."]}, "run_times": {"this_property": ["r²SCAN+U single point, 8 runs: from 3 s (8 atoms, 100 k-points, light settings) to 14 s (8 atoms, 8×8×8 k-mesh, spin-polarised) on 4 vCPUs, summing to 54 s.", "r²SCAN+U single point, 9 runs (spin-polarised): from 7 s (16 atoms, 64 k-points, light settings) to 38 s (32 atoms, 128 k-points) on 16 vCPUs (AMD EPYC), summing to 2.6 min.", "r²SCAN+U relaxation (8 atoms, 98 k-points, spin-polarised, 7 steps): 12 s on 4 vCPUs (AMD EPYC).", "r²SCAN+U relaxation, 3 runs (spin-polarised): from 14 s (16 atoms, 60 k-points, 5 steps) to 17 s (16 atoms, 60 k-points, 6 steps) on 16 vCPUs (AMD EPYC), summing to 47 s.", "r²SCAN+U single point with band energies, 2 runs (8 atoms, 8×8×8 k-mesh, spin-polarised): 7 s (bands at 146 k-points) and 8 s (bands at 38 k-points) on 16 vCPUs (AMD EPYC).", "r²SCAN+U single point with band energies (8 atoms, 8×8×8 k-mesh, bands at 15 k-points, spin-polarised): 19 s on 4 vCPUs (AMD EPYC).", "The learned potential PET-OMat, first guess at the structure, which DFT may not use (8 atoms): 10 s on 4 vCPUs (Intel Xeon).", "r²SCAN+U single point, 15 runs: from 6 s (8 atoms, 100 k-points, light settings) to 23 s (8 atoms, 100 k-points, spin-polarised) on 4 vCPUs (AMD EPYC), summing to 3.1 min.", "r²SCAN+U single point, 9 runs (spin-polarised): from 8 s (16 atoms, 64 k-points, light settings) to 42 min (128 atoms, 4×4×4 k-mesh) on 16 vCPUs (AMD EPYC), summing to 64 min.", "r²SCAN+U search for the lowest filling of the orbitals, 2 runs (8 atoms, 3×3×3 k-mesh, spin-polarised, light settings): 5 s to 1.8 min each on 4 vCPUs (AMD EPYC).", "r²SCAN+U relaxation, 3 runs: from 7 s (8 atoms, 432 k-points, 2 steps) to 9.6 min (128 atoms, 8 k-points, spin-polarised, 6 steps) on 16 vCPUs (AMD EPYC), summing to 9.9 min.", "r²SCAN+U relaxation, 2 runs (8 atoms, 100 k-points): 11 s (8 steps) and 13 s (spin-polarised, 7 steps) on 4 vCPUs (AMD EPYC).", "r²SCAN+U single point (8 atoms, 100 k-points, spin-polarised): 13 s on 4 vCPUs (AMD EPYC).", "r²SCAN+U single point with band energies, 4 runs (spin-polarised): from 10 s (8 atoms, 432 k-points, bands at 148 k-points) to 55 min (128 atoms, 4×4×4 k-mesh, bands at 64 k-points) on 16 vCPUs (AMD EPYC), summing to 2.5 h.", "r²SCAN+U single point with band energies (8 atoms, 432 k-points, bands at 26 k-points, spin-polarised): 16 s on 4 vCPUs (AMD EPYC).", "The learned potential PET-OMat, relaxations of the shaken end members, with the choice of their supercell (128 atoms): 52 s on 4 vCPUs (AMD EPYC).", "icet and the learned potential PET-OMat, search for a special quasirandom structure, and its relaxation to start DFT from (128 atoms): 67 s on 4 vCPUs (AMD EPYC).", "r²SCAN+U relaxation, unconverged (128 atoms, 8 k-points, spin-polarised, 6 steps): 15 min on 16 vCPUs (AMD EPYC).", "Together these used 64 vCPU-hours.", "Its runs, timed or not, include those on its pure end members."]}}